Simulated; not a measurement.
{"material": "amorphous Sb₂₆Ge₅Te₆₉", "nominal_atomic_percent": {"Ge": 5.0, "Sb": 26.0, "Te": 69.0}, "how_its_cells_were_made": "A learned potential (a NEP) cooled 6 melts of about 100 atoms (starting temperature 1200 K) at 0.7 to 6.3 K/ps, under 0.3 GPa, and another, PET-MAD, annealed them. VASP, in r²SCAN+rVV10 without spin, then relaxed each glass's atoms and volume at 0 K. The melts were cooled under a load, which was chosen to bring six trial glasses near their measured densities. So fast a quench leaves more disorder than a real glass has, and the composition may really crystallise or unmix.", "remarks": ["Some of these results are doubtful; see the notes after them."], "cell": "Number 5 of 5. One cell's values scatter about the glass's.", "atoms_in_the_cell": {"Ge": 5, "Sb": 26, "Te": 69}, "structure": {"method": "A learned potential's quench, last relaxed in r²SCAN+rVV10 by our DFT code.", "cubic_cell_side_angstrom": 15.13, "positions_angstrom": {"Ge": [[2.31, 12.18, 8.55], [3.56, 11.79, 0.41], [12.23, 7.72, 1.23], [13.46, 4.7, 14.21], [0.85, 7.39, 6.5]], "Sb": [[14.68, 11.34, 2.35], [3.51, 0.81, 9.13], [0.97, 7.75, 14.3], [2.16, 0.18, 13.6], [7.08, 9.12, 6.45], [9.49, 5.97, 7.89], [5.56, 1.29, 0.15], [7.11, 2.45, 7.26], [9.1, 12.09, 14.86], [10.66, 11.13, 3.75], [6.24, 5.0, 10.55], [14.74, 3.65, 12.07], [5.19, 8.36, 13.44], [5.97, 12.92, 8.18], [9.98, 4.62, 0.72], [14.86, 9.95, 10.72], [11.01, 9.9, 8.13], [0.49, 3.69, 5.04], [14.64, 14.36, 10.34], [13.6, 5.98, 8.86], [3.15, 11.67, 4.25], [10.9, 1.81, 12.78], [8.24, 9.01, 11.1], [9.79, 13.93, 7.51], [11.8, 2.24, 8.0], [1.79, 15.07, 2.75]], "Te": [[7.98, 4.86, 5.18], [12.19, 13.27, 2.36], [9.84, 9.05, 1.21], [4.1, 6.2, 0.52], [6.69, 0.27, 9.35], [13.88, 9.6, 15.04], [2.55, 1.85, 5.58], [7.64, 6.96, 13.17], [0.66, 13.64, 0.56], [6.73, 7.35, 9.02], [5.83, 2.49, 12.64], [8.54, 2.64, 2.52], [2.72, 10.53, 12.84], [8.01, 13.85, 12.84], [2.74, 2.02, 0.53], [12.33, 1.67, 3.92], [14.59, 1.07, 13.21], [6.0, 10.26, 0.39], [3.18, 2.23, 11.62], [4.41, 13.61, 2.6], [3.81, 6.51, 11.14], [6.55, 10.64, 4.0], [3.55, 13.66, 6.76], [6.17, 4.25, 1.41], [11.52, 5.68, 3.03], [12.21, 11.21, 10.81], [11.76, 12.53, 6.08], [14.75, 2.34, 2.57], [11.78, 13.08, 14.77], [0.62, 13.04, 4.62], [12.1, 3.77, 11.03], [12.07, 5.05, 6.64], [4.79, 3.84, 8.29], [1.18, 5.24, 7.92], [11.84, 14.84, 9.76], [0.11, 11.47, 13.16], [5.39, 13.83, 13.77], [3.02, 13.5, 10.68], [0.52, 1.47, 8.93], [8.68, 11.26, 9.0], [10.61, 10.1, 12.78], [8.69, 0.84, 0.32], [5.86, 10.57, 11.69], [8.85, 6.86, 2.76], [5.94, 8.28, 2.56], [7.41, 13.37, 5.77], [0.01, 5.57, 0.85], [8.71, 3.46, 13.32], [2.42, 5.5, 3.87], [2.96, 8.92, 6.22], [2.75, 5.25, 13.39], [5.89, 6.68, 5.37], [9.94, 1.34, 5.99], [3.48, 9.81, 8.78], [12.99, 9.56, 4.08], [8.24, 13.7, 1.97], [14.86, 12.39, 8.19], [4.45, 3.1, 3.87], [9.76, 8.55, 5.8], [14.6, 7.37, 11.89], [12.15, 2.62, 0.16], [6.05, 0.85, 4.91], [10.85, 7.55, 9.93], [14.06, 8.59, 7.83], [11.55, 6.47, 13.96], [13.91, 1.16, 6.23], [2.26, 9.93, 2.07], [0.03, 7.04, 4.07], [9.08, 3.57, 9.48]]}}, "density": {"method": "The volume that VASP's r²SCAN+rVV10 gave after the learned potential's quench.", "known_error": "It was about 4% under the measured density in 32 chalcogenide glasses and films.", "g_per_cm3": 5.91}, "thermal_conductivity": {"method": "Calculated by the harmonic theory of Allen and Feldman, in r²SCAN+rVV10 without spin, by our plane-wave PAW DFT code. That relaxed the cell's atoms again at its volume, to 0.003 eV/Å, and found its force constants by perturbation theory, at 300 eV and Γ. They were interpolated to 4×4×4 wavevectors. The long-ranged forces of the Born charges are left out in this cell, where the filled and empty levels at that k-point, which may be a defect's, lie within 0.5 eV, and the levels there are smeared by 0.05 eV. A mode's diffusivity sums its couplings to the others by the heat flux, and we gave that sum's delta function a Gaussian's standard deviation of 0.27 meV, which is four spacings of the lower half of the modes. The modes have Bose–Einstein statistics, and the structure is frozen at every temperature. Anharmonicity, the long free paths of sound waves, any electrons' heat and a film's interfaces are left out.", "known_error": "It usually reads low, and it failed its check on changes. For about 35 chalcogenide glasses and films at room temperature, it gave a median of about 0.75 of the measured value, and 0.6 to 1.15 for eight in ten. Most bulk selenides read about 0.7, as did Ge₂Sb₂Te₅, the best-measured film, while one laboratory's films and two Te-rich glasses mostly read high. It followed the changes among bulk Ge–Ga–Se glasses, but among like tellurides it did worse than assuming none. Other temperatures are unchecked, and many such glasses soften or crystallise below 600 K.", "at_300_k_w_per_m_k": 0.174, "along_x_y_and_z_at_300_k_w_per_m_k": [0.182, 0.173, 0.168], "by_temperature_w_per_m_k": {"100 K": 0.163, "150 K": 0.17, "200 K": 0.172, "250 K": 0.173, "300 K": 0.174, "400 K": 0.175, "500 K": 0.175, "600 K": 0.175}}, "notes_on_the_results": {"remarks": ["4 of the 6 melts showed Bragg peaks at first, and ended amorphous only when cooled again, faster.", "1 of the 6 melts ended with crystallites or stacked layers, and is left out."]}, "run_times": ["r²SCAN+rVV10 relaxation, perturbation theory and Allen–Feldman sums in our DFT code (100 atoms): 2,993 s on 16 vCPUs (AMD EPYC)."]}